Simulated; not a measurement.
{"formula": "HoNiGa2", "space_group": "Cmcm", "property": "electric field gradients and quadrupole couplings", "method": {"name": "r²SCAN", "program": "our DFT code", "known_error": "In our tests on 74 crystals, 83 quadrupole couplings of various elements lay typically 10% from the measured ones, and within 25% four times in five, though small ones can be far off."}, "notes": ["The gradients are for atoms at rest. Vzz is the tensor's principal value of largest size. A coupling is the size of eQVzz/h, for the isotope's tabulated quadrupole moment Q (Stone, IAEA, INDC(NDS)-0833, 2021).", "The gradient at Ni is less sure than the known error says. In our repeats of gradients over 0.3 × 10²¹ V/m² that passed our other checks, our DFT code's and VASP's sizes differed by over a quarter at 17 of 48 sites of Ni and 12 of 44 of Ir, against 4% of all others.", "In our tests on five metals of lanthanides with 4f in the core, each relaxed in both codes, our DFT code's and VASP's gradients at atoms other than the lanthanide and Pt differed by up to a quarter, and small ones and their asymmetries by more.", "Any hyperfine field from the 4f moments of Ho is left out.", "The remaining notes are on the crystal's structure and ground state.", "Ho is calculated as trivalent, with its 4f electrons held in the core, so their moment and levels are left out. Its PAW file is pslibrary's, regenerated with an added f projector that was set by agreement with VASP."], "caution": "Some of these results are doubtful; see the notes after them.", "values": {"sites": {"Ho": {"Vzz_1e21_V_per_m2": null}, "Ni": {"Vzz_1e21_V_per_m2": 3.26, "asymmetry": 0.57, "isotope": "61Ni", "quadrupole_coupling_size_MHz": 12.8, "highest_NQR_line_MHz": 6.71}, "Ga": {"Vzz_1e21_V_per_m2": 6.36, "asymmetry": 0.08, "Vzz_axis": "along b", "isotope": "69Ga", "quadrupole_coupling_size_MHz": 26.3, "highest_NQR_line_MHz": 13.2}}}, "structure": {"cell": {"a": 4.082, "b": 9.998, "c": 6.574}, "sites": [["Ho", "4c", 0, 0.0718, 0.25], ["Ni", "4c", 0, 0.7905, 0.25], ["Ga", "8f", 0, 0.3548, 0.0542]], "relaxed_in": "r²SCAN", "starting_structure": "a calculated one from the Materials Project"}, "ground_state": {"method": "r²SCAN", "program": "our DFT code", "energy_above_hull_meV_per_atom": 0, "magnetic_order_without_4f_moments": "none"}, "notes_on_the_results": {"notes": ["In 10²¹ V/m², Vzz comes out as −10.1 (asymmetry 0.96) at Ho. That isn't given as a value, since the 4f electrons are frozen as a round shell, which leaves out their own gradient.", "Among the atoms of Ga, Vzz lies along 2 different directions.", "By Löwdin's projections, Ga's p orbital along the axis of Vzz holds 0.72 electrons, and the two across it 0.85 each on average. These counts move charge from anions to cations, so they compare only between sites with like neighbours, and to about 0.03 electron. In our tests an imbalance of under 0.2 electron followed the gradient poorly.", "At Ni, a coarser mesh of k-points may change the gradient by up to a quarter, or by 0.04 × 10²¹ V/m² where it is small.", "Where the asymmetry is near 1, Vzz's sign and axis say little."]}, "run_times": {"this_property": ["Our DFT code, r²SCAN single point with electric field gradients, 2 runs (8 atoms): 15 s (1,536 k-points) and 33 s (3,240 k-points) on 16 vCPUs (AMD EPYC).", "Our DFT code, r²SCAN single point (8 atoms, 750 k-points): 75 s on 4 vCPUs (Intel Xeon).", "Together these used 18 vCPU-minutes."]}}